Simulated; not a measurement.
{"formula": "Mn2CoSn3", "space_group": "Cmmm", "property": "surface energy and work function", "of": {"face": "(1 1 0)", "terminations": ["Sn, with MnCo at 0.79 Å beneath it as cut", "MnSn, with Sn at 1.59 Å beneath it as cut"]}, "method": {"name": "r²SCAN on a slab", "program": "dft", "known_error": "In our r²SCAN tests on four faces of Fe and Ni, work functions were 0.25 to 1.0 eV too low, and Fe's mean surface energy matched measurement; other magnets' are untested."}, "notes": ["The slab was started in the crystal's magnetic order, and no other was tried at the face.", "The surface stress is rough: in our test on one face of a metal, it went from 0.8 to 1.9 N/m with the mesh and the thickness.", "The moments are sizes, for each element's outermost atoms, however deep those lie. Each is within a sphere whose radius is about 0.4 of its atom's shortest bond, so a change in that bond at the face changes the value by that alone.", "The slab's two sides differ, so its energy and stress are their means, and any pair of numbers is in the order of the terminations.", "The slab is bare and stoichiometric. A learned potential (PET-OMat) chose its cut and starting positions, from which r²SCAN relaxed it, with its middle held. A reconstruction may have been missed, and no other thickness was tried.", "The values leave out spin–orbit coupling.", "The remaining notes are on the crystal's structure and ground state.", "r²SCAN puts the magnetic metals Cr, Fe and Co too low in energy beside many of their compounds, so one that has been made can seem unstable, most of all where that element is among its competing phases. r²SCAN puts grey tin, the reference for Sn, about 0.1 eV per atom too far below white tin, the metal (against the real difference in Mehl et al., arXiv:2010.07168). So a metal's formation energy can be about 0.1 eV too high for each Sn atom, as our fit to measured intermetallics also finds, with a wide scatter. That changes its energy above the hull only where elemental Sn is a competing phase.", "r²SCAN can give a metal moments that are too large, or that the real one lacks, and can choose the wrong order.", "r²SCAN's large moments on Mn made several metals' volumes over 5% too large in our tests."], "structure": {"cell": {"a": 5.53, "b": 9.229, "c": 4.528}, "sites": [["Mn", "4e", 0.25, 0.25, 0], ["Co", "2a", 0, 0, 0], ["Sn", "2b", 0.5, 0, 0], ["Sn", "4j", 0, 0.1659, 0.5]], "relaxed_in": "r²SCAN", "starting_structure": "a calculated one from the Open Quantum Materials Database", "slab": {"atoms": 18, "thickness_A": 14.2, "surface_cell": {"a": 4.53, "b": 5.38, "gamma": 90.0}}}, "values": {"mean_surface_energy_J_per_m2": 0.92, "work_function_eV": [4.33, 4.27], "mean_tensile_surface_stress_averaged_over_directions_N_per_m": 1.0, "outer_atoms_move_out_from_slab_middle_A": [{"Sn": 0.0}, {"Sn": 0.02, "Mn": 0.03}], "moment_within_spheres_of_topmost_atoms_μB": [{"Mn": 3.79, "Co": 1.53}, {"Mn": 3.94, "Co": 1.58}], "their_moment_within_spheres_in_the_crystal_μB": [{"Mn": 3.46, "Co": 1.65}, {"Mn": 3.46, "Co": 1.65}]}, "ground_state": {"method": "r²SCAN", "program": "dft", "energy_above_hull_meV_per_atom": 78, "magnetic_order": "ferromagnetic"}, "notes_on_the_results": {"notes": ["The cut breaks 12.3 Mn–Sn (2.69 to 2.76 Å), 4.1 Co–Sn (2.77 Å), 4.1 Mn–Co (2.69 Å), 4.1 Mn–Mn (2.77 Å) and 4.1 Sn–Sn (3.17 Å) bonds per nm², for the two new faces together.", "Another cut of this face gives 0.89 J/m²."]}, "run_times": {"this_property": ["The learned potential PET-OMat, first guess at the structure, which DFT may not use (6 atoms): 7 s on 4 vCPUs (AMD EPYC).", "The learned potential PET-OMat, screening and relaxations of candidate slabs, 3 runs (at most 96 atoms): from 32 s (1 face) to 2.6 min (12 faces) on 16 vCPUs (AMD EPYC), summing to 3.8 min.", "r²SCAN relaxation in a fixed cell, 5 runs (spin-polarised, cell with vacuum): from 53 s (18 atoms, 49 k-points, 4 steps) to 4.1 min (36 atoms, 28 k-points, 5 steps) on 16 vCPUs (Intel Xeon), summing to 9.1 min.", "r²SCAN relaxation in a fixed cell (36 atoms, 28 k-points, spin-polarised, cell with vacuum, 5 steps): 6 s on one H100 GPU.", "r²SCAN single point, 5 runs (spin-polarised): from 53 s (6 atoms, 1,815 k-points) to 15 min (12 atoms, 900 k-points) on 4 vCPUs, summing to 35 min.", "r²SCAN single point, 7 runs (spin-polarised): from 29 s (12 atoms, 900 k-points) to 3.6 min (18 atoms, 132 k-points, cell with vacuum) on 16 vCPUs, summing to 13 min.", "Together these used 9.2 vCPU-hours and 6 s of an H100.", "These runs were for 6 cuts of its faces together."]}}